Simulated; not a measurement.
{"reaction": "TiCpI3 → TiCpI2 + I", "what": "Loss of I from (cyclopentadienyl)triiodotitanium as a radical, in the gas", "ligands": {"Cp": "cyclopentadienyl"}, "about": "Each species is calculated as one uncharged molecule in vacuum, in its lowest form found, whatever its form in a real solid, liquid or vapour. Molecules are chosen to fill series, and some have never been made.", "series": ["Loss of I from MCpI3 as a radical, in the gas", "Loss of X from TiCpX3 as a radical, in the gas", "Loss of I from TiI3Z as a radical, in the gas", "Loss of I from TiIₙCp₄₋ₙ as a radical, in the gas"], "method": {"program": "The DFT code, in Gaussian basis sets, with all electrons and scalar relativity (X2C).", "structures": "Shapes, conformers and spins were searched with the learned potential OrbMol-v2. The lowest few of each spin were then relaxed in PBE0-D3(BJ), which also gave the harmonic vibrations. That used x2c-TZVPPall on C and H, and the energies' basis on other atoms.", "energies": "Single points on those structures, each with a search for lower electronic states, in x2c-TZVPPall (quadruple zeta from K on) with added diffuse functions, and with no counterpoise correction. Open shells are unrestricted, and so is a singlet where that lowers it. Each species has the spin that is lowest in ωB97M-V, which is the main method. ωB97M(2) is a double hybrid. Its second-order term can fail badly for a partly filled d shell, above all in the first row.", "CCSD(T)": "On restricted Hartree–Fock orbitals, in x2c-TZVPPall, plus MP2's change on going to x2c-QZVPPall with added diffuse functions. Hf to Hg instead have cc-pwCVTZ-PP and cc-pwCVQZ-PP, with core potentials. The valence is correlated, with any shells just under it, and the rest is frozen. It isn't extrapolated to a complete basis.", "thermal_terms": "An ideal gas at 1 bar, of rigid rotors with PBE0-D3(BJ)'s unscaled harmonic vibrations. The entropy of modes under about 100 cm⁻¹ is damped by Grimme's formula. Only one conformer counts, so entropies and free energies of floppy molecules are rough. All the methods share these terms, and the spin–orbit shift.", "charges_and_bond_orders": "Intrinsic charges and spin populations come from the DFT code's own form of intrinsic atomic orbitals, and bond orders are Wiberg–Mayer indices in similar orbitals.", "spin_orbit_coupling": "Its shift is that of self-consistent two-component PBE0, in a triple-zeta basis with spin–orbit core potentials on heavy atoms. A light degenerate radical has its first-order lowering instead, and a free F, Cl or Br atom has its hydride's shift plus that lowering (an atom's from the DFT code's built-in PBE atom)."}, "check_against_measurements": "On 30 measured transition metals' bond enthalpies (nearly all to F, Cl or methyl, and none of them to Zr or Hf), ωB97M-V is off by a mean of 18 kJ/mol (4.8%), and passes the marks that were set beforehand. Its changes between like molecules are 23% off, and 47 of the 49 clear ones have the right sign. The other methods' mean errors are PBE0-D3(BJ) 3.7%, r²SCAN-D4 6.2%, ωB97M(2) 5.3%, CCSD(T) 3.8% on 25. CCSD(T)'s leaves out 1 case with a free Cu atom or opposed spins, withheld by a rule made after this check showed that such values can be far off.", "check_of_the_search": "Of 139 random reactions that were searched again, with 2.5 times the effort and other random starts, 0 of 263 species and 2 of 32 saddles came out over 4 kJ/mol lower. The largest fall in a barrier was 41 kJ/mol (13%). The reaction enthalpies moved by a mean of 0.1 kJ/mol (0.04%). That leaves out 1 whose repeat hadn't ended.", "doubts": ["Some of these results are doubtful; see the notes after them."], "products_less_reactants": {"enthalpy_at_298_K_kJ_per_mol": {"ωB97M-V": 173.4, "PBE0-D3(BJ)": 208.0, "r²SCAN-D4": 229.1, "ωB97M(2)": 237.2, "CCSD(T)": 228.0}, "agreement": "The 5 values agree on its sign. They span 64 kJ/mol, or 37% of ωB97M-V's.", "its_parts_kJ_per_mol": {"ωB97M-V electronic energy": 206.0, "spin–orbit shift": -29.7, "PBE0-D3(BJ) zero-point energy": -4.1, "heating to 298 K": 1.2}, "PBE0-D3(BJ)_entropy_at_298_K_J_per_mol_K": 143, "ωB97M-V_Gibbs_energy_at_1_bar_kJ_per_mol": {"298 K": 131, "500 K": 101, "700 K": 72}, "D3(BJ)_dispersion's_part_of_PBE0's_value_kJ_per_mol": 20.0}, "the_broken_bond_in_PBE0-D3(BJ)": {"ligand": "I", "distances_Å": {"Ti–I": 2.591}, "bond_order": 1.04, "relaxed_force_constant_N_per_m": 141, "ligand's_intrinsic_charge_e": -0.28, "ligand's_Bader_charge_e": -0.48, "electronic_energy_to_part_the_unrelaxed_fragments_kJ_per_mol": 276, "their_relaxation_afterwards_kJ_per_mol": {"the rest": -35, "the ligand": 0}}, "ceilings_on_the_rate": {"method": "A rough ceiling, as no path was searched: the equilibrium constant, times the rate at which the two products would rejoin if every collision of hard spheres 5 Å across did so, and at most kT/h. A barrier to rejoining, a change of spin or the need to line up makes the real rate lower, perhaps by powers of ten. It's the forward rate alone, in the high-pressure limit, so a small molecule at a reactor's pressure can be far slower, and a surface far faster. The rates aren't checked against measurements, and an error of 10 kJ/mol changes one 8-fold at 300 °C. The methods share their entropies, whose error can be tenfold too, and isn't in the spread.", "200 °C": {"log10_of_the_rate_per_s": {"ωB97M-V": -2.0, "PBE0-D3(BJ)": -5.8, "r²SCAN-D4": -8.2, "ωB97M(2)": -9.1, "CCSD(T)": -8.0}, "spread_across_methods_in_powers_of_ten": 7.0, "in_ωB97M-V": {"set_by": "the products' parting", "ΔH_kJ_per_mol": 173, "log10_of_the_prefactor_of_exp(−ΔH/RT)_per_s": 17.1}}, "300 °C": {"log10_of_the_rate_per_s": {"ωB97M-V": 1.3, "PBE0-D3(BJ)": -1.9, "r²SCAN-D4": -3.8, "ωB97M(2)": -4.5, "CCSD(T)": -3.7}, "spread_across_methods_in_powers_of_ten": 5.8, "in_ωB97M-V": {"set_by": "the products' parting", "ΔH_kJ_per_mol": 173, "log10_of_the_prefactor_of_exp(−ΔH/RT)_per_s": 17.0}}, "400 °C": {"log10_of_the_rate_per_s": {"ωB97M-V": 3.6, "PBE0-D3(BJ)": 0.9, "r²SCAN-D4": -0.7, "ωB97M(2)": -1.3, "CCSD(T)": -0.6}, "spread_across_methods_in_powers_of_ten": 5.0, "in_ωB97M-V": {"set_by": "the products' parting", "ΔH_kJ_per_mol": 172, "log10_of_the_prefactor_of_exp(−ΔH/RT)_per_s": 17.0}}}, "species": [{"species": "TiCpI3", "name": "(cyclopentadienyl)triiodotitanium", "formula": "C5H5I3Ti", "spin": "singlet", "starts_relaxed": {"by the learned potential": 24, "by DFT, until clearly higher": 1}, "in_PBE0-D3(BJ)": {"bonds_to_the_centre": [{"ligand": "Cp", "count": 1, "binds": "by 5 of its 5 possible donor atoms", "distances_Å": {"Ti–C": [2.331, 2.336, 2.344, 2.345, 2.346]}, "sum_of_those_bonds'_orders": 1.38, "ligand's_intrinsic_charge_e": -0.13}, {"ligand": "I", "count": 3, "distances_Å": {"Ti–I": 2.591}, "bond_order": 1.04, "relaxed_force_constant_N_per_m": 141, "ligand's_intrinsic_charge_e": -0.28}], "angles_degrees": {"Cp–Ti–I": [115, 116], "I–Ti–I": [103, 104]}, "centre's_charge_e": {"intrinsic": 0.96, "Bader": 1.74}, "dipole_moment_D": 4.17, "highest_filled_level_eV": -7.05, "orbital_gap_eV": 3.91, "zero_point_energy_kJ_per_mol": 230.8, "entropy_at_298_K_J_per_mol_K": 468, "strongest_harmonic_infrared_bands_[cm⁻¹,km/mol]": [[238, 32], [251, 41], [330, 27], [422, 20], [849, 139]], "atoms_Å": "Ti 0.000 0.000 0.000; C 0.397 2.244 -0.491; C -0.992 2.036 -0.613; C -1.203 1.119 -1.660; C 0.057 0.783 -2.208; C 1.043 1.481 -1.489; H 0.885 2.850 0.256; H -1.754 2.470 0.012; H -2.153 0.713 -1.969; H 0.230 0.084 -3.010; H 2.107 1.416 -1.644; I -1.461 0.188 2.132; I 2.369 -0.414 0.961; I -0.677 -2.302 -0.975"}}, {"species": "TiCpI2", "name": "(cyclopentadienyl)diiodotitanium", "formula": "C5H5I2Ti", "spin": "doublet", "⟨S²⟩_in_ωB97M-V": 0.755, "starts_relaxed": {"by the learned potential": 24, "by DFT, until clearly higher": 1}, "in_PBE0-D3(BJ)": {"bonds_to_the_centre": [{"ligand": "Cp", "count": 1, "binds": "by 5 of its 5 possible donor atoms", "distances_Å": {"Ti–C": [2.309, 2.319, 2.32, 2.346, 2.347]}, "sum_of_those_bonds'_orders": 1.31, "ligand's_intrinsic_charge_e": -0.26}, {"ligand": "I", "count": 2, "distances_Å": {"Ti–I": 2.599}, "bond_order": 0.96, "relaxed_force_constant_N_per_m": 143, "ligand's_intrinsic_charge_e": -0.39}], "angles_degrees": {"Cp–Ti–I": [122, 124], "I–Ti–I": [114]}, "centre's_charge_e": {"intrinsic": 1.04, "Bader": 1.6}, "centre's_intrinsic_spin_population": 1.09, "dipole_moment_D": 3.84, "highest_filled_level_eV": -6.71, "orbital_gap_eV": 3.98, "zero_point_energy_kJ_per_mol": 226.7, "entropy_at_298_K_J_per_mol_K": 430, "strongest_harmonic_infrared_bands_[cm⁻¹,km/mol]": [[252, 39], [351, 38], [414, 33], [833, 131], [1043, 25]], "atoms_Å": "Ti 0.000 0.000 0.000; C 0.274 1.498 -1.735; C 0.744 0.242 -2.184; C 1.873 -0.097 -1.411; C 2.096 0.938 -0.480; C 1.106 1.924 -0.674; H -0.590 2.022 -2.112; H 0.308 -0.355 -2.971; H 2.437 -1.014 -1.480; H 2.859 0.947 0.282; H 0.995 2.835 -0.106; I -2.562 0.416 0.139; I 0.884 -1.734 1.727"}}, {"species": "I", "name": "iodine atom", "formula": "I", "smiles": "[I]", "spin": "doublet", "⟨S²⟩_in_ωB97M-V": 0.753}], "notes_on_the_results": {"doubts": ["ωB97M-V's reaction energy is 55 kJ/mol below CCSD(T)'s 261 (both electronic), so the main value is unsure."]}, "run_times": ["search over shapes, conformers and spins, with the learned potential OrbMol-v2, 2 runs (13 to 14 atoms): 37 to 59 s each on 4 vCPUs (AMD EPYC).", "PBE0-D3(BJ) relaxations and vibrations, in the DFT code, 2 runs (13 to 14 atoms): 1,159 to 1,536 s each on 8 vCPUs (AMD EPYC).", "single points in four functionals, with PBE0's charges and bond orders, in the DFT code, 2 runs (13 to 14 atoms): 223 to 534 s each on 8 vCPUs (AMD EPYC).", "PBE0-D3(BJ) relaxations and vibrations, in the DFT code (1 atoms): 6 s on 4 vCPUs (AMD EPYC).", "single points in four functionals, with PBE0's charges and bond orders, in the DFT code (1 atoms): 7 s on 4 vCPUs (AMD EPYC).", "PBE0 single points without and with spin–orbit coupling, in the DFT code, 2 runs (13 to 14 atoms): 23 to 183 s each on 8 vCPUs (AMD EPYC).", "CCSD(T) in a triple-zeta basis, and MP2 in a quadruple-zeta one, in the DFT code, 2 runs (13 to 14 atoms): 28 to 103 s each on one H200.", "PBE0 single points without and with spin–orbit coupling, in the DFT code (1 atoms): 4 s on 4 vCPUs (AMD EPYC).", "CCSD(T) in a triple-zeta basis, and MP2 in a quadruple-zeta one, in the DFT code (1 atoms): 5 s on 4 vCPUs (AMD EPYC).", "PBE0-D3(BJ) single points of the two unrelaxed fragments, in the DFT code (13 atoms): 62 s on 8 vCPUs (AMD EPYC)."]}